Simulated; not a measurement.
{"formula": "K3NbO(HF2)F5", "space_group": "C2/c", "property": "relaxed structure and formation energy", "method": {"name": "r²SCAN", "program": "dft", "known_error": "On oxides and halides in our tests, it missed measured formation enthalpies by 0.07 eV per atom and volumes by 1% on average. Its competing phases and elements may have used one too. Put on one zero, their energies agreed within 0.13 meV per atom in nine of ten, but about one magnetic run in fifty ended in another state."}, "notes": ["The hull is built from a list of measured and predicted phases of these elements, in the same method. Most of those were relaxed by a learned potential and then loosely by DFT, which in a few left the potential's cell as it was.", "In our tests the cohesive energies of 22 transition metals missed by 0.4 eV per atom on average, and a compound carries its elements' errors in proportion.", "A label such as K1 counts that element's sites, in the structure's order.", "Our list of phases has no other structure of this formula, so none was compared.", "In a wide-gap oxide of Ti, V, Nb, Ta, Mo or W, the gap in r²SCAN is typically 0 to 15% below the measured edge of absorption, by our tests."], "structure": {"cell": {"a": 8.86, "b": 13.758, "c": 6.832, "beta": 92.94}, "sites": [["K", "4e", 0, 0.1459, 0.25], ["K", "8f", 0.2224, 0.3965, 0.2183], ["Nb", "4e", 0, 0.6707, 0.25], ["O", "4e", 0, 0.5438, 0.25], ["H", "4a", 0, 0, 0], ["F", "4e", 0, 0.822, 0.25], ["F", "8f", 0.0341, 0.3128, 0.4691], ["F", "8f", 0.1267, 0.0111, 0.4994], ["F", "8f", 0.2166, 0.3114, 0.8133]], "relaxed_in": "r²SCAN", "before_relaxation": {"source": "a calculated one from the Materials Project", "space_group": "C2/c", "cell": {"a": 8.883, "b": 14.367, "c": 7.004, "beta": 93.65}, "sites": [["K", "4e", 0, 0.1594, 0.25], ["K", "8f", 0.2294, 0.4035, 0.2144], ["Nb", "4e", 0, 0.6657, 0.25], ["O", "4e", 0, 0.5412, 0.25], ["H", "4a", 0, 0, 0], ["F", "4e", 0, 0.8131, 0.25], ["F", "8f", 0.0477, 0.3183, 0.4757], ["F", "8f", 0.1201, 0.0259, 0.4788], ["F", "8f", 0.2165, 0.3179, 0.8355]]}}, "values": {"formation_energy_eV_per_atom": -3.002, "energy_above_hull_meV_per_atom": 16, "cohesive_energy_eV_per_atom": 4.56, "band_gap_eV": 4.9, "gap_is_direct": true, "least_direct_gap_eV": 4.9, "density_g_per_cm3": 2.88, "volume_Å3_per_atom": 15.99, "magnetic_order": "none", "dimensions_of_bonding": 3, "is_polar": false, "nearest_neighbours_Å": {"H–F": 1.13, "Nb–O": 1.75, "Nb–F": 1.96, "K–F": 2.59}, "neighbours": {"K1": "8 F at 2.64 to 3.01 Å [2 more F at 3.44 Å]", "K2": "7 F at 2.59 to 3.00 Å and 1 O at 2.84 Å", "Nb": "1 O at 1.75 Å and 5 F (2 at 1.96, 2 at 1.97 and 1 at 2.08 Å) [NbOF₅ octahedron, uneven bonds, angles 83 to 97°]", "O": "1 Nb at 1.75 Å and 2 K at 2.84 Å", "H": "2 F at 1.13 Å (180° apart)", "F1": "1 Nb at 2.08 Å and 2 K at 2.66 Å", "F2 and F4": "1 Nb at 1.96 to 1.97 Å and 3 K at 2.64 to 3.00 Å", "F3": "1 H at 1.13 Å and 4 K at 2.59 to 3.01 Å"}, "shortest_distances_of_other_pairs_Å": {"K–Nb": 3.78, "K–K": 3.98}, "lowest_mixture_of_other_formulas": [{"formula": "K3NbOF6", "space_group": "P2_12_12_1", "share_of_atoms": 0.564, "formation_energy_eV_per_atom": -3.228, "structure_is_by_analogy": true}, {"formula": "K2NbF7", "space_group": "P2_1/c", "share_of_atoms": 0.256, "formation_energy_eV_per_atom": -3.384, "structure_is_from": "the Materials Project"}, {"formula": "KHF2", "space_group": "I4/mcm", "share_of_atoms": 0.103, "formation_energy_eV_per_atom": -2.428, "structure_is_from": "the Materials Project"}, {"formula": "H2O", "space_group": "Cmc2_1", "share_of_atoms": 0.077, "formation_energy_eV_per_atom": -1.045, "structure_is_from": "the Materials Project"}], "energy_above_that_mixture_meV_per_atom": 16}, "measured": ["Measured: volume 16.28 Å³/atom (diffraction)."], "notes_on_the_results": {"notes": ["DFT reaches this structure both by itself and after a learned potential has taken the relaxation's first steps. No distortion of lower symmetry was looked for, except any that an order of spins or orbitals brings, so the crystal may be unstable against one.", "The formation energy is relative to bcc K, bcc Nb, O₂ molecules, H₂ molecules and F₂ molecules.", "No moments survive from a start with parallel spins.", "The band gap is direct, at Γ. The conduction bands are as low at the zone-boundary point k = (0, 1, 0), to within 0.01 eV. Here k is in the reciprocal axes of the conventional cell."]}, "run_times": {"relaxation_and_ground_state": ["r²SCAN single point, 3 runs (26 atoms): from 9 s to 17 s (both of those: 24 k-points, spin-polarised) on 16 vCPUs, summing to 40 s.", "r²SCAN relaxation, 2 runs (26 atoms): 11 s (16 k-points, 7 steps) and 12 s (24 k-points, 6 steps) on 16 vCPUs (AMD EPYC).", "r²SCAN single point with band energies, 2 runs (26 atoms, 24 k-points): 10 s (bands at 18 k-points) and 11 s (bands at 68 k-points) on 16 vCPUs (AMD EPYC).", "Together these used 22 vCPU-minutes."]}}